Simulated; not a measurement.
{"formula": "SrFeO3", "space_group": "C222_1", "property": "Bader charges", "method": {"name": "r²SCAN+U (U = 2.5 eV on Fe), with Bader's analysis of the density", "program": "our DFT code", "known_error": "In our tests on over 100 crystals, our DFT code's and VASP's mean charges of an element differed by 0.01 e in the median, and by about 0.3 e at most, in perchlorates, where our DFT code's match a calculation with all the electrons."}, "notes": ["Sites are numbered by element in the order of the structure's list, and are given only where an element's atoms differ by 0.05 e or more.", "A Bader charge is not an oxidation state: in a salt it's usually smaller, and in an alloy it also counts how the atoms share the space.", "Our own script averages the atoms' charges, and gives any maximum of the density on a bond between two like atoms of a non-metal or metalloid to those atoms.", "The remaining notes are on the crystal's structure and ground state.", "In our tests on oxides, the gap in r²SCAN with a U missed measured ones by 0.5 eV on average, and was about as often too wide as too narrow.", "r²SCAN+U can choose the wrong magnetic order, or give one to a crystal that really has none."], "structure": {"cell": {"a": 5.483, "b": 9.486, "c": 9.289}, "sites": [["Sr", "4a", 0.0202, 0, 0], ["Sr", "4b", 0, 0.3346, 0.25], ["Fe", "8c", 0.0145, 0.3344, 0.8877], ["O", "4a", 0.5465, 0, 0], ["O", "4b", 0, 0.8182, 0.25], ["O", "8c", 0.2235, 0.247, 0.4798], ["O", "8c", 0.2315, 0.4134, 0.7222]], "relaxed_in": "r²SCAN+U (U = 2.5 eV on Fe)", "starting_structure": "a guess, made by putting other elements into another crystal's structure, and relaxing or resizing it with learned potentials"}, "values": {"mean_charges_e": {"Sr": 1.65, "Fe": 1.92, "O": -1.19}, "charges_of_unlike_sites_e": {"O1": -1.23, "O2": -1.15, "O3": -1.22, "O4": -1.16}, "mean_basin_volumes_Å3": {"Sr": 15.9, "Fe": 6.7, "O": 12.6}}, "ground_state": {"method": "r²SCAN+U", "program": "our DFT code", "energy_above_hull_meV_per_atom": 47, "magnetic_order": "antiferromagnetic"}, "notes_on_the_results": {"notes": ["The remaining notes are on the crystal's structure and ground state.", "The crystal lies 47 meV per atom above another structure of this formula, one from the Materials Project in space group Pm-3m."]}, "run_times": {"this_property": ["Our DFT code, r²SCAN+U single point with Bader charges (20 atoms, 180 k-points, spin-polarised): 60 s on 16 vCPUs (AMD EPYC)."]}}